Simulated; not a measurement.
{"formula": "La2AgAlSe5", "space_group": "Cmc2_1", "property": "effective masses", "method": {"name": "r²SCAN+rVV10 without spin–orbit coupling or phonons, as the bare bands' conductivity masses, averaged over each edge's carriers at 300 K", "program": "The DFT code and BoltzTraP2 26.3.1", "known_error": "In our tests against HSE06 with spin–orbit coupling, r²SCAN's mean masses were 8% off for the electrons of 12 semiconductors and 13% off for the holes of nine, which were mostly too light."}, "notes": ["A carrier's mass is the harmonic mean over directions.", "The distance to the next band is the least at one k-point, among the states within 0.1 eV of the edge.", "Coordinates of k are in the reciprocal axes of the conventional cell.", "The remaining notes are on the crystal's structure and ground state.", "r²SCAN+rVV10 puts Cu's and Ag's filled d levels too high, so such a compound's gap is typically 0.6 to 1.1 eV too narrow, and can close."], "structure": {"cell": {"a": 4.101, "b": 18.162, "c": 11.917}, "sites": [["Ag", "4a", 0, 0.2234, 0], ["La", "4a", 0, 0.1217, 0.3401], ["La", "4a", 0, 0.1273, 0.7216], ["Al", "4a", 0, 0.43, 0.5721], ["Se", "4a", 0, 0.0417, 0.9683], ["Se", "4a", 0, 0.2925, 0.3493], ["Se", "4a", 0, 0.3146, 0.6664], ["Se", "4a", 0, 0.3669, 0.0266], ["Se", "4a", 0, 0.4967, 0.746]], "relaxed_in": "r²SCAN+rVV10", "starting_structure": "a calculated one from the Alexandria database"}, "values": {"electron_mass_mₑ": 1.1, "electron_masses_by_direction_mₑ": {"along a": 0.48, "along c": 1.6, "along b": 7.0}, "electron_density_of_states_mass_mₑ": 2.1, "effective_density_of_conduction_states_at_300_K_per_cm3": 7.7e+19, "conduction_bottom_at": "near k = (0, 0.33, 0)", "distance_to_the_next_conduction_band_eV": 0.05, "hole_mass_mₑ": 1.6, "hole_masses_by_direction_mₑ": {"along c": 1.2, "along a": 1.8, "along b": 2.3}, "hole_density_of_states_mass_mₑ": 3.9, "effective_density_of_valence_states_at_300_K_per_cm3": 1.9e+20, "valence_top_at": "near k = (0.2, 1, 0)", "distance_to_the_next_valence_band_eV": 0.0}, "ground_state": {"method": "r²SCAN+rVV10", "program": "dft", "energy_above_hull_meV_per_atom": 32, "magnetic_order": "none"}, "run_times": {"this_property": ["r²SCAN+rVV10 single point with band energies, 6 runs (18 atoms, 24 k-points): from 14 s (bands at 28 k-points) to 2.7 min (bands at 320 k-points) on 16 vCPUs (AMD EPYC), summing to 7.7 min.", "r²SCAN+rVV10 single point with band energies (18 atoms, 24 k-points, bands at 2 k-points): 23 s on 4 vCPUs (AMD EPYC).", "BoltzTraP2, band interpolation and Boltzmann transport (18 atoms, 8 bands, 469 irreducible k-points): 10 s on 4 vCPUs (AMD EPYC).", "Together these used 2.1 vCPU-hours."]}}